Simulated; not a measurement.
{"material": "amorphous Si₆₈P₁₇Al₁₅ oxide", "nominal_atomic_percent": {"Al": 4.98, "O": 66.78, "P": 5.65, "Si": 22.59}, "how_its_cells_were_made": "The learned potential PET-MAD-S 1.6 cooled 6 melts of about 98 atoms (starting temperature 3900 to 4500 K) at 87 to 99 K/ps, with its pressure corrected to DFT's, to 45% of their starting temperature, and then to 300 K in a few ps. VASP, in r²SCAN+rVV10 without spin, then relaxed each glass's atoms and volume at 0 K. Springs kept the hot anions from pairing. So fast a quench leaves more disorder than a real glass has, and the composition may really crystallise or unmix.", "cells": 6, "density": {"method": "The volume that VASP's r²SCAN+rVV10 gave after the learned potential's quench.", "known_error": "It was 4% from the measured density (root mean square) in 45 oxide glasses and dense films.", "caution": "Some of these results are doubtful; see the notes after them.", "g_per_cm3": 2.3, "notes_on_the_results": {"caution": ["In cell 2, 9.1% of the volume lies over 2.2 Å from any atom, where another cell of this glass has 2%. Such holes can put the density, the conductivity and the dielectric constants far under a dense film's."]}}, "thermal_conductivity": {"method": "Calculated by the harmonic theory of Allen and Feldman, in r²SCAN+rVV10 without spin, by our plane-wave PAW DFT code. That relaxed each cell's atoms again at its volume, to 0.003 eV/Å, and found its force constants by perturbation theory, at 500 eV and Γ. They were interpolated to 4×4×4 wavevectors, with the long-ranged forces of the Born charges. A mode's diffusivity sums its couplings to the others by the heat flux, and we gave that sum's delta function a Gaussian's standard deviation of 1.5 to 1.6 meV, which is four spacings of the lower half of the modes. The modes have Bose–Einstein statistics, and the structure is frozen at every temperature. Anharmonicity, the long free paths of sound waves, any electrons' heat and a film's interfaces are left out.", "known_error": "It usually reads low, and it failed its check on films. For about 55 bulk oxide glasses at room temperature, it gave a median 0.8 of the measured value, and 0.65 to 1.1 for eight in ten. About a quarter of those were measured as diffusivities, which we multiplied by our own heat capacities. For 19 oxide and nitride films the median was 0.8 too, but that range was 0.5 to 1.6, and it predicted the changes between one laboratory's films no better than assuming none. In–Zn and In–Ga–Zn oxides read 0.45 to 0.75, and no oxide of Hf or Zr could be checked. Other temperatures are nearly unchecked, and the cold values can be much lower still, as Si₃N₄'s was at 100 K.", "numerical_tests": "In tests on three to fourteen oxide cells each, other k-points, a higher cutoff or HSE06 moved the value at 300 K by under 2%. Twice the atoms moved Al₂O₃'s by 2%, and SiO₂'s by −1 ± 8%. VASP's force constants, with our own sum, agreed within 3% in two cells.", "at_300_k_w_per_m_k": 0.875, "its_standard_error_over_the_cells": 0.03, "by_cell_at_300_k_w_per_m_k": {"1": 0.857, "2": 0.948, "3": 0.799, "4": 0.953, "5": 0.807, "6": 0.885}, "thermal_diffusivity_at_300_k_mm2_per_s": 0.52, "by_temperature_w_per_m_k": {"100 K": 0.441, "150 K": 0.61, "200 K": 0.726, "250 K": 0.811, "300 K": 0.875, "400 K": 0.964, "500 K": 1.02, "600 K": 1.06}}, "minimum_thermal_conductivity": {"method": "Cahill and Pohl's formula, for comparison, with the speeds of sound from Voigt's averages of VASP's r²SCAN+rVV10 elastic constants. For those a learned potential proposed how the ions follow a strain.", "known_error": "For about 75 oxides and nitrides, the value at 300 K was a median 1.0 times the measured one, and 0.7 to 1.6 for eight in ten. Such cells' Young's moduli average about a fifth under the measured ones, so the speeds are probably a tenth low.", "longitudinal_and_transverse_speeds_km_per_s": [5.55, 3.43], "at_300_k_w_per_m_k": 1.0, "at_high_temperature_w_per_m_k": 1.2}, "thermodynamics": {"method": "Our harmonic sums over the same r²SCAN+rVV10 modes of our DFT code, at constant volume.", "known_error": "They weren't checked against measurements. They leave out anharmonicity, expansion, the glass transition and the configurational entropy.", "heat_capacity_j_per_g_k": {"100 K": 0.263, "150 K": 0.414, "200 K": 0.54, "250 K": 0.647, "300 K": 0.736, "400 K": 0.874, "500 K": 0.969, "600 K": 1.03}, "vibrational_entropy_at_300_k_j_per_k_and_mole_of_atoms": 14.2, "zero_point_energy_mev_per_atom": 104.0}, "vibrations": {"method": "Our sums over the same harmonic r²SCAN+rVV10 modes and Allen–Feldman diffusivities of our DFT code, with the cells pooled. A participation ratio is 1 where all atoms share a mode's energy equally.", "known_error": "They weren't checked against measurements. In four cells of various glasses, VASP's wavenumbers agreed within about 5 cm⁻¹ (root mean square). So small a cell describes the lowest band poorly, and overstates a localised mode's participation ratio.", "columns": ["per cent of the modes", "their mean diffusivity in mm²/s", "per cent of the conductivity at 300 K", "their mean participation ratio at Γ", "per cent of the infrared intensity at Γ, by the Born charges of every cell"], "by_wavenumber_per_cm": {"0 to 100": [6.3, 0.912, 18.4, 0.51, 0.0], "100 to 200": [11.4, 0.802, 28.3, 0.5, 0.3], "200 to 300": [11.6, 0.589, 19.8, 0.47, 0.9], "300 to 400": [13.2, 0.439, 14.9, 0.47, 4.3], "400 to 500": [11.5, 0.301, 7.8, 0.44, 10.8], "500 to 600": [5.9, 0.28, 3.1, 0.38, 3.3], "600 to 700": [5.6, 0.328, 2.8, 0.37, 3.4], "700 to 800": [7.3, 0.252, 2.2, 0.3, 5.7], "800 to 900": [5.1, 0.138, 0.7, 0.21, 4.1], "900 to 1000": [2.5, 0.053, 0.1, 0.08, 10.5], "1000 to 1100": [8.4, 0.157, 0.7, 0.18, 35.0], "1100 to 1200": [7.5, 0.267, 0.8, 0.24, 16.5], "1200 to 1300": [3.2, 0.241, 0.2, 0.13, 4.4], "1300 to 1400": [0.6, 0.058, 0.0, 0.03, 0.7]}}, "dielectric_response": {"method": "Perturbation theory in r²SCAN+rVV10 by our DFT code, on a shifted 2×2×2 mesh, with the ions' part from the harmonic modes at Γ. One soft mode can dominate that part in a cell, so these are medians over every cell.", "known_error": "These weren't themselves checked against measurements. In 356 oxide cells both constants were a median 2% above those of a method in VASP, whose static constant erred by about 25% against measured oxides. That one was 1.6 to 1.8 times too high for five of nine films with much La or Zr, and only 0.4 to 0.6 of the four highest measured constants, those of Nb₂O₅, SrTa₂O₆, LaLuO₃ and a bismuth borate.", "electronic_dielectric_constant": 2.19, "static_dielectric_constant": 4.02, "mean_born_charges_e": {"Al": 2.69, "O": -1.58, "P": 3.44, "Si": 3.22}}, "run_times": ["r²SCAN+rVV10 relaxation, perturbation theory with a field and Allen–Feldman sums in our DFT code, 6 runs (96 to 102 atoms): 330 to 459 s each on 16 vCPUs (AMD EPYC)."]}